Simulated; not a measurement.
{"fragment": "AlH3Cl", "formula": "AlH3Cl", "face": "γ-TiAl(110)", "about": "Part of a network of reactions for the thermal atomic layer deposition of TiAl on itself. The slab was cut from the crystal at rev-vdW-DF2's lattice (a = 2.808, c = 4.064 Å), and is 8.4 Å thick, with its lowest 57% of atoms held and Al outermost. Its indices are those of the usual four-atom cell, whose a is √2 times that one. In rev-vdW-DF2 it had the lowest surface energy, by only 1 to 3%, of 8 endings of 5 low-index faces that aren't polar, each in its smallest cell, at chemical potentials midway between those of the film's equilibria with its two neighbouring solids. In rev-vdW-DF2's tests of this slab with Cl, CO and an adatom, a finer k-mesh than the energies' moved an energy of adsorption by up to 0.02 eV (1.3%), a wider cell (where the site was the same) by 0.02 eV (1.4%), and more held layers by 0.09 eV (6.0%), where the percentages are of those energies' mean size. The film is taken to be this form of the crystal, though it may grow in another, or be amorphous. The clean slab has no moment in rev-vdW-DF2, but r²SCAN+rVV10 has a magnetic state that is 5 meV an atom lower, which isn't used.", "method": "Plane-wave PAW DFT. rev-vdW-DF2 made the structures and vibrations, from starts that learned potentials proposed, and r²SCAN+rVV10, optB88-vdW and RPBE are single points on those structures. optB88-vdW is close kin to rev-vdW-DF2, so their agreement shows little, and RPBE has no dispersion, so it binds large fragments too weakly. A star marks what is adsorbed. Each fragment is alone in its cell on a clean face, where a film that grows is crowded and rough. Energies are electronic, with no zero-point energy unless they say so. The slab is Al48Ti36, with its lowest 48 atoms held, in a cell of 1.37 nm² by 25 Å, with a dipole correction. Its k-mesh is 2×2 shifted for structures and 3×3 for energies, which are extrapolated from a Gaussian smearing of 0.2 eV. Each energy had a search for lower electronic states. rev-vdW-DF2's also tested for a magnet, and the other methods have spin only where it found one. Free molecules and solids were relaxed in rev-vdW-DF2 too, in cells and meshes of their own, and each method has one cutoff for them and the slab. Atoms count as bonded within 1.22 times the sum of their covalent radii plus 0.1 Å, and hollows of different stacking aren't told apart. Wavenumbers are with the slab held still, so by the reduced mass the stretch of a bond to one of its atoms is too low, by up to about half where that atom is much the lighter.", "search": "The learned potential PET-MAD relaxed 40 starts, which were made by docking it at random sites. It then tried 16 changes to the lowest. Another learned potential relaxed 96 more starts. DFT relaxed 6 of the proposed structures.", "known_errors": ["Against 9 binding energies of H, O and small molecules on Ru, Rh and Ir, derived from measurements, the mean absolute error was 0.33 eV (29% of the mean size) in rev-vdW-DF2, 0.49 (43%) in r²SCAN+rVV10, 0.33 (29%) in optB88-vdW and 0.29 (25%) in RPBE. In rev-vdW-DF2, all of them were too strong. RPBE's error is mostly that of NH₃ and two alkanes, which it binds too weakly or not at all. In rev-vdW-DF2, 7 differences between them of over 0.2 eV (0.61 on average) were 25% off, and 100% had the right sign. So rev-vdW-DF2 missed our pass mark (0.2 eV and 25%, with differences under 50% off and 85% right in sign). Trends between faces are barely tested. No measured case had a halogen, a precursor or a large ligand, or was on Mo or a compound.", "In all 26 whole reactions that were checked against tabulated enthalpies (of metal halides, carbonyls and RuO₄), all four methods put the way from the gaseous precursor to the film too far uphill, by a mean 1.6 to 1.9 eV a molecule (47% to 57% of the mean size). Their spread doesn't show this error, and how it's shared among the steps is unknown.", "A random 75 early fragments were searched again, about three times as hard and from another seed. In rev-vdW-DF2 that found a state over 0.1 eV lower (3% of a mean formation energy) in 6 of them, by at most 0.8 eV. The larger ones among them had had about 50 to 65 starts on PET-MAD, where later ones have 112."], "first_starts_that_became_something_else_on_PET-MAD": {"AlH2Cl* + H*": 21, "AlHCl* + 2 H*": 4, "AlH3* + Cl*": 1, "AlH2* + Cl* + H*": 1}, "formation_energy_eV": {"reaction": "Al(solid) + HCl(g) + H2(g) → AlH3Cl*", "rev-vdW-DF2": -2.56, "r²SCAN+rVV10": -2.78, "optB88-vdW": -2.73, "RPBE": -1.98, "range": "0.80 eV, 32% of their mean size (0.22 eV without RPBE)", "signs": "agree"}, "in_rev-vdW-DF2": {"bonded": "Al to 4 Al and 1 Ti; H to 2 Ti; H to 1 Al (×2)", "bonds_to_the_slab_Å": {"Al1–Ti(s)": [2.76], "Al1–Al(s)": [2.77, 2.77, 2.96, 2.96], "H3–Ti(s)": [1.85, 1.88], "H4–Al(s)": [1.76], "H5–Al(s)": [1.76]}, "own_bonds_Å": {"Al1–Cl2": 2.14, "Al1–H4": 1.78, "Al1–H5": 1.78}, "bader_charge_e": -1.78, "bader_charges_e": {"Al1": 1.56, "Cl2": -0.82, "H3": -0.87, "H4": -0.82, "H5": -0.83}, "work_function_eV": {"clean": 4.29, "with_it": 4.74}, "d_band_centre_of_the_bonded_atoms_when_clean_eV": 1.13, "largest_move_of_a_slab_atom_Å": 0.27, "wavenumbers_cm-1": "46 61 142 188 219 288 483 612 647 1101 1141 1201 1228 1305 1327", "poses_and_their_eV_above_it_on_the_structures_mesh": [["Al to 4 Al and 1 Ti; H to 2 Ti; H to 1 Al (×2)", 0.0], ["Al to 2 Al and 2 Ti; H to 1 Al and 1 Ti (×2); H to 1 Al", 0.11], ["Al to 2 Al and 2 Ti; H to 2 Ti; H to 1 Al and 1 Ti; H to 1 Al", 0.36], ["Al to 2 Al and 1 Ti; H to 1 Al (×2); H to 2 Al and 1 Ti", 0.57], ["Al to 4 Al and 1 Ti; Cl to 1 Al; H to 1 Al (×3)", 0.58]], "structure_Å": "Al1 0.00 0.00 1.45; Cl2 -0.01 1.30 3.16; H3 0.03 -1.31 -0.13; H4 1.30 -1.17 1.80; H5 -1.29 -1.18 1.79; Ti(s) 0.01 0.13 -1.30; Al(s) 2.06 1.53 -0.02; Al(s) -2.05 1.53 -0.03; Al(s) 2.13 -1.30 0.25; Al(s) -2.13 -1.30 0.24; Ti(s) 0.00 -2.70 -1.39"}, "notes_on_the_results": {"doubts": ["It is 0.11 eV higher in rev-vdW-DF2 in the lowest pose found with no bond past the usual limit."]}, "run_times": ["a search for a fragment's poses with the learned potential PET-MAD (89 atoms): 257 s on 16 vCPUs (Intel Xeon).", "relaxations with a learned potential, and not DFT (89 atoms): 15 s on one shared H100.", "rev-vdW-DF2 relaxation of a slab, 7 runs (84 to 89 atoms): 24 to 91 s each on 16 vCPUs (AMD EPYC, Intel Xeon).", "rev-vdW-DF2 single point on a slab, with a search for lower electronic states, 3 runs (84 to 89 atoms): 22 to 609 s each on 16 vCPUs (AMD EPYC, Intel Xeon).", "r²SCAN+rVV10 single point on a slab, with a search for lower electronic states, 2 runs (84 to 89 atoms): 85 to 124 s each on 16 vCPUs (AMD EPYC).", "optB88-vdW single point on a slab, with a search for lower electronic states, 2 runs (84 to 89 atoms): 35 to 109 s each on 16 vCPUs (AMD EPYC, Intel Xeon).", "RPBE single point on a slab, with a search for lower electronic states, 2 runs (84 to 89 atoms): 26 to 38 s each on 16 vCPUs (AMD EPYC).", "rev-vdW-DF2 force constants of an adsorbate by finite differences in the DFT code (89 atoms): 1,168 s on 16 vCPUs (Intel Xeon)."]}